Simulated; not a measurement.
{"formula": "GdSi", "space_group": "Pnma", "property": "relaxed structure and ground state", "method": {"name": "r²SCAN+rVV10", "program": "dft", "in_general": "The crystal is relaxed with density functional theory in a plane-wave PAW code, using r²SCAN+rVV10, with spin. That is r²SCAN, a meta-GGA functional, with the nonlocal rVV10 term for dispersion forces. DFT starts from a learned potential's guess (PET-MAD or PET-OMat) where that lies near the starting structure, and from the starting structure too where the guess goes far. A few collinear magnetic orders are tried wherever a moment survives, and the relaxation keeps the starting symmetry unless such an order lowers it. All this is at 0 K, for perfectly ordered crystals, without zero-point energy, spin–orbit coupling or a Hubbard U."}, "caution": "Some of these results are doubtful; see the notes after them.", "structure": {"cell": {"a": 7.934, "b": 3.86, "c": 5.767}, "sites": [["Gd", "4c", 0.1775, 0.25, 0.1128], ["Si", "4c", 0.0363, 0.25, 0.6219]], "relaxed_in": "r²SCAN+rVV10", "starting_structure": "a measured one from the Crystallography Open Database", "before_relaxation": {"space_group": "Pnma", "cell": {"a": 7.973, "b": 3.858, "c": 5.753}, "sites": [["Gd", "4c", 0.1791, 0.25, 0.1143], ["Si", "4c", 0.0371, 0.25, 0.6269]]}}, "values": {"volume_Å3_per_atom": 22.08, "density_g_per_cm3": 6.97, "formation_energy_eV_per_atom": -0.864, "cohesive_energy_eV_per_atom": 5.42, "band_gap_eV": 0.0, "magnetic_order": "antiferromagnetic", "net_spin_moment_μB_per_formula_unit": 0.0, "largest_atomic_spin_moment_μB": 7.2}, "measured": ["Measured at an unlisted temperature: a = 7.973 Å, b = 3.858 Å and c = 5.753 Å (Nagaki and Simon, Acta Crystallographica C, 1990; COD 9007791). The relaxed volume is 0.2% smaller. In the measured cell, the relaxed fractional coordinates put every atom within 0.03 Å of its measured place."], "notes_on_the_results": {"notes": ["Relaxed GdSi: space group Pnma, 8 atoms in the primitive cell, 22.08 Å³ per atom, 6.97 g/cm³", "Neighbours: Gd has 7 Si at 2.98 to 3.15 Å and 6 Gd (2 at 3.65 and 4 at 3.66 Å). Si has 2 Si at 2.46 Å (104° apart) and 7 Gd at 2.98 to 3.15 Å.", "Formation energy: −0.864 eV per atom, from ferromagnetic hcp Gd (space group P6_3/mmc) and Si (space group Fd-3m).", "Cohesive energy: 5.42 eV per atom, from free atoms. The elements' own are Gd 4.29, Si 4.82. The calculated values leave out spin–orbit coupling.", "Magnetism: undecided, since the lowest states are too close to rank with confidence. One has a net moment of 7.6 μB per formula unit, and the results here are for another, which is antiferromagnetic, with no net moment. Spins are opposed in 1/3 of the Gd–Gd pairs at 3.66 Å and in none at 3.86 Å. The moments within atomic spheres, whose radii are about 0.4 of each atom's shortest bond and so grow with it, are Gd ±7.20; Si ±0.04 and 0.00 μB.", "This is the lowest state found from 13 collinear starts. On the structure relaxed from parallel spins, rougher runs with fewer k-points give the states these energies in meV per Gd, by the share of Gd–Gd pairs that are opposed: parallel, 0; this order (half at 3.64 Å, none at 3.68 Å and half at 4.26 Å), +2.8; half at 3.64 Å, half at 3.68 Å and all at 4.26 Å, +5.0; half at 3.64 Å, half at 3.68 Å and none at 4.26 Å, +7.9; all at 3.64 Å, none at 3.68 Å and all at 4.26 Å, +35. With each relaxed and with the full k-points, this state lies 2.0 meV per Gd below parallel spins. The list leaves out further states, from +14.4 up.", "This order strains the crystal by up to 0.6% and shifts atoms by up to 0.02 Å, which is averaged out in the structure above.", "Band gap (r²SCAN+rVV10): none, so it is a metal. The density of states at the Fermi level, averaged over about 0.1 eV, is 0.46 per eV per atom."], "on_the_method": {"caveats": ["The calculated values leave out spin–orbit coupling."]}}, "run_times": {"this_calculation": ["r²SCAN+rVV10 single point, 6 runs (8 atoms, spin-polarised): from 10 s (48 k-points) to 21 s (200 k-points, light settings) on 4 vCPUs (Intel Xeon), summing to 94 s.", "r²SCAN+rVV10 single point, 17 runs (spin-polarised): from 6 s (8 atoms, 200 k-points, light settings) to 1.7 min (16 atoms, 320 k-points) on 16 vCPUs, summing to 5.5 min.", "r²SCAN+rVV10 relaxation, 4 runs (spin-polarised): from 15 s (8 atoms, 210 k-points, 5 steps) to 64 s (16 atoms, 120 k-points, 6 steps) on 16 vCPUs, summing to 2.6 min.", "r²SCAN+rVV10 single point with band energies (16 atoms, 320 k-points, bands at 187 k-points, spin-polarised): 41 s on 16 vCPUs (AMD EPYC).", "Together these used 2.4 vCPU-hours."]}}